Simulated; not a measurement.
{"material": "A free film of polar orthorhombic (Pmn2₁) HfO2 with (100) faces, 5 layers of cations thick, at its crystal's own lattice, bare", "series": ["A free film of polar orthorhombic (Pmn2₁) HfO2 with (100) faces, at its crystal's own lattice, bare. What changes is the thickness.", "A free film of HfO2 with faces that come from the fluorite cube's {110}, 5 layers of cations thick, at its crystal's own lattice, bare. What changes is the phase and its face."], "method": "Plane-wave PAW DFT in VASP 6.6.1, with static nuclei and a 600 eV cutoff, on a neutral periodic film of Hf10O20 with 14 Å of vacuum and a dipole correction. It was cut from the crystal's r²SCAN+rVV10 structure (indexed on a cell of 3.406, 5.131 and 3.787 Å at 90.0°, 90.0° and 90.0°), with a face of 5.131 × 7.575 Å at 90.0°. Energies are on a 2×1 k-mesh that is shifted off Γ. Levels are on a 2×2 one with Γ, which can miss a band's edge, and so are HSE06's energies, as differences from r²SCAN+rVV10's. One-shot HSE06 is HSE06's energy and levels on r²SCAN+rVV10's orbitals, without self-consistency. There is no vibrational energy, substrate or electrode. The learned potential PET-MAD, with an electrostatic term of ours, relaxed 592 arrangements of a face on 2 cuts of the crystal, with the inside held, and then 33 whole films. With its steps, r²SCAN+rVV10 relaxed 2 structures, and this is the lowest that keeps the phase. The others ended -1.19 eV from it. No larger cell was searched, and no other phase unless the film fell into it. Every atom was free, with no symmetry. The other functionals' values are single points on that structure and on its crystal's. By our own marks, a film keeps its phase if at most a twentieth of its middle layers' bonds break, as few are new, and as vectors they lie within 0.35 Å of the crystal's on average. A bond that moves by over 1.2 Å counts as broken.", "known_errors": ["r²SCAN+rVV10's bare surface energies, as means over Wulff shapes, against 17 measured on oxides, nearly all by calorimetry on powders: 28% off on average (our mark is 25%), and 7 are too large in size; the changes between them are 79% off (mark 50%), and 37 of 49 go the right way. This missed our marks. The measurements disagree too: monoclinic ZrO2 has 3.45 J/m² by its heat of solution (Radha et al., 2009), and 1.93 by that of adsorbing water (Drazin and Castro, 2015).", "r²SCAN+rVV10's shifts of the outer atoms, against 18 from diffraction on TiO2, Al2O3, MgO and ZnO: 64% off on average (our mark is 40%), and 12 are too large in size; 16 of 18 have the right sign. This missed our marks.", "The crystals' ionisation energies in HSE06, one-shot or self-consistent, against 9 from photoemission on oxides and GaN: 7% off on average (our mark is 10%), and 3 are too large in size; the changes between them are 71% off (mark 50%), and 24 of 27 go the right way. This missed our marks.", "A search with twice the effort, from another seed, found a lower form, by over 0.02 J/m², in 0 of 40 bare films that keep their phase. The largest gain was 0.00 J/m², or 0% of their mean surface energy.", "The records give the forms so found, but a film with no such start may have missed as much.", "In PBEsol, Quantum ESPRESSO's energies for each area differ from VASP's by 1.1% on average, in 82 of our bare films.", "On average over the 348 of our bare HfO2 films that had both, one-shot HSE06 differs from self-consistent HSE06 by 0.3% in the energy for each area, +0.05 eV (+0.6%) in the ionisation energy and +0.13 eV (+2.5%) in the gap.", "Another code, our DFT code, with its own PAW files, puts the polar, antipolar and tetragonal crystals' r²SCAN+rVV10 energies over the monoclinic's within 2.1 meV per cation of VASP's, and within 3.5%."], "doubts": ["Some of these results are doubtful; see the notes after them."], "thickness_at_the_crystal's_density_nm": 0.85, "r²SCAN+rVV10_phase": "Of the 42 bonds that its middle has as cut, it has broken 0, and it has made 0 new. As vectors they lie 0.12 Å from the crystal's. The coordination there is 6.7. So it keeps its phase. It is only metastable, as another film that was found lies 1.19 eV a cell (119 meV per cation) lower in r²SCAN+rVV10, at the same lattice. Of the 39 bonds that that one's middle has as cut, it has broken 6, and it has made 4 new. As vectors they lie 0.78 Å from the crystal's. The coordination there is 6.7. So it has left its phase, as it was cut. Of the compound's crystals that we calculated, each turned and strained to fit, the nearest to its middle is polar orthorhombic (Pca2₁), with the atoms a root-mean-square 0.35 Å off, and the next is rhombohedral (R3), at 0.40 Å. That is no close fit.", "energies": {"about": "The film's energy over that of its crystal, for the area of its two faces, so it's their mean.", "surface_energy_J_per_m2": {"r²SCAN+rVV10": 2.267, "r²SCAN": 2.023, "PBEsol": 1.908, "LDA": 2.137, "one-shot HSE06": 1.892, "HSE06": 1.887, "spread_as_percent_of_the_main_value": 17}, "the_compound's_usual_phase": "monoclinic (P2₁/c)", "the_film's_energy_over_that_phase's_crystal_meV_per_cation": {"r²SCAN+rVV10": 1209.9, "r²SCAN": 1106.5, "PBEsol": 1040.6, "LDA": 1137.9, "one-shot HSE06": 1054.4, "HSE06": 1051.3}, "its_own_crystal's_part_of_that_meV_per_cation": {"r²SCAN+rVV10": 109.9, "r²SCAN": 125.0, "PBEsol": 115.1, "LDA": 101.0, "one-shot HSE06": 136.2, "HSE06": 135.6}}, "r²SCAN+rVV10_stress": {"about": "The film's stress beyond its crystal's, as the mean of its two faces. It's positive where a face would shrink, and x is along the cell's first axis.", "surface_stress_N_per_m": {"xx": 0.31, "yy": 3.57, "xy": -1.66}}, "r²SCAN+rVV10_polarisation": {"cations'_mean_shift_against_the_anions_along_x_y_and_the_normal_A": {"in_the_crystal": [0.0, 0.314, 0.0], "in_the_film's_middle": [0.028, 0.369, 0.0]}, "about_that_shift": "The film's is the crystal's, plus the mean change in each middle cation's offset from the centre of the 8 anions that are its nearest in the unstrained crystal. ", "that_shift_in_the_middle_along_the_crystal's_as_percent_of_it": 118}, "levels_eV": {"the_top's_vacuum_over_the_bottom's": {"r²SCAN+rVV10": 0.0, "r²SCAN": 0.0, "PBEsol": 0.0, "LDA": 0.0, "HSE06": 0.0}, "about_the_edges": "Against the vacuum beside each face. The film's own edges are its last filled and first empty levels, wherever in the film they lie. The crystal's edges are those of the bulk, placed by the mean potential at the middle layers' cations, so they leave out surface states and confinement.", "the_film's_own_edges": {"r²SCAN+rVV10": {"top": {"ionisation_energy": 5.48, "electron_affinity": 2.01}, "bottom": {"ionisation_energy": 5.48, "electron_affinity": 2.01}, "gap": 3.46}, "one-shot HSE06": {"top": {"ionisation_energy": 6.23, "electron_affinity": 1.71}, "bottom": {"ionisation_energy": 6.23, "electron_affinity": 1.71}, "gap": 4.52}, "HSE06": {"top": {"ionisation_energy": 6.12, "electron_affinity": 1.75}, "bottom": {"ionisation_energy": 6.12, "electron_affinity": 1.75}, "gap": 4.37}}, "the_crystal's_edges": {"r²SCAN+rVV10": {"top": {"ionisation_energy": 5.63, "electron_affinity": 1.36}, "bottom": {"ionisation_energy": 5.63, "electron_affinity": 1.36}, "gap": 4.27}, "one-shot HSE06": {"top": {"ionisation_energy": 6.38, "electron_affinity": 0.88}, "bottom": {"ionisation_energy": 6.38, "electron_affinity": 0.88}, "gap": 5.51}, "HSE06": {"top": {"ionisation_energy": 6.29, "electron_affinity": 0.86}, "bottom": {"ionisation_energy": 6.29, "electron_affinity": 0.86}, "gap": 5.43}}}, "r²SCAN+rVV10_structure": {"about": "Coordinations are Hoppe's effective ones, with their weighted bond lengths. An anion's charge is Bader's, with its hydrogens'. A face's anions are those down to 1.2 Å under its outer layer of cations.", "space_group_within_0.05_A": "Pm", "its_cut_leaves_two_like_faces": true, "the_crystal": {"coordination": 6.7, "bond_A": 2.128, "bader_charge_e": 2.66, "anions": ["4 O on 3 cations at 2.09 Å, -1.31 e", "4 O on 4 cations at 2.19 Å, -1.34 e"]}, "layers_of_cations_from_the_top": {"coordination": [4.9, 6.5, 6.7, 6.5, 4.9], "bond_A": [2.046, 2.14, 2.117, 2.14, 2.046], "bader_charge_e": [2.57, 2.66, 2.64, 2.66, 2.57]}, "spacings_between_them_A": [1.42, 1.805, 1.805, 1.42], "their_changes_from_the_crystal's_percent": [-16.6, 6.0, 6.0, -16.6], "each_face's_anions_and_any_foreign_ones_inside": {"top": ["2 O on 2 cations at 2.01 Å, -1.28 e", "2 O on 3 cations at 2.15 Å, -1.33 e"], "bottom": ["2 O on 2 cations at 2.01 Å, -1.28 e", "2 O on 3 cations at 2.15 Å, -1.33 e"]}, "cell_A": [[5.131, 0.0, 0.0], [0.0, 7.575, 0.0], [0.0, 0.0, 20.9]], "fractional_positions": {"O": "0.4350 0.2689 0.6647; 0.4350 0.7689 0.6647; 0.9410 0.1608 0.6622; 0.9410 0.6608 0.6622; 0.5479 0.5156 0.5820; 0.5479 0.0156 0.5820; 0.0699 0.9282 0.5788; 0.0699 0.4282 0.5788; 0.4469 0.7660 0.5000; 0.4469 0.2660 0.5000; 0.9229 0.6783 0.5000; 0.9229 0.1783 0.5000; 0.0700 0.4282 0.4211; 0.0700 0.9282 0.4211; 0.5480 0.5156 0.4180; 0.5480 0.0156 0.4180; 0.9411 0.6608 0.3377; 0.9411 0.1608 0.3377; 0.4351 0.7689 0.3353; 0.4351 0.2689 0.3353", "Hf": "0.2675 0.0202 0.6543; 0.2675 0.5202 0.6543; 0.7421 0.7619 0.5864; 0.7421 0.2619 0.5864; 0.2651 0.5208 0.5000; 0.2651 0.0208 0.5000; 0.7422 0.2619 0.4136; 0.7422 0.7619 0.4136; 0.2675 0.0202 0.3457; 0.2675 0.5202 0.3457"}}, "notes_on_the_results": {"doubts": ["Any faces with which it leaves its phase are passed over, so its faces needn't be those that it has at other thicknesses.", "No barrier towards the lower film was calculated, so this one may only rest on a shoulder on the way there."]}, "run_times": ["a crystal's r²SCAN+rVV10 relaxation in VASP, with steps from PET-MAD, 6 runs (12 atoms): 264 to 519 s each on 8 vCPUs (AMD EPYC).", "a search of the faces with the learned potential PET-MAD, 3 runs (30 atoms): 137 to 451 s each on 16 vCPUs (AMD EPYC, Intel Xeon).", "a film's r²SCAN+rVV10 relaxation in VASP, with steps from PET-MAD, 2 runs (30 atoms): 298 to 374 s each on 16 vCPUs (AMD EPYC).", "relaxations with the learned potential PET-MAD (30 atoms): 68 s on 8 vCPUs (AMD EPYC).", "a film's single points in VASP, in r²SCAN+rVV10, r²SCAN, PBEsol and the LDA, with Bader's charges by critic2 (30 atoms): 284 s on 16 vCPUs (Intel Xeon).", "a film's one-shot HSE06 single point in VASP, after one in r²SCAN+rVV10 (30 atoms): 331 s on 16 vCPUs (AMD EPYC).", "a film's HSE06 single point in VASP, after one in r²SCAN+rVV10 (30 atoms): 2,076 s on 16 vCPUs (AMD EPYC).", "a crystal's single points in VASP, in r²SCAN+rVV10, r²SCAN, PBEsol and the LDA, with Bader's charges by critic2, 2 runs (12 atoms): 190 to 302 s each on 8 vCPUs (AMD EPYC).", "a crystal's one-shot HSE06 single point in VASP, after one in r²SCAN+rVV10, 3 runs (12 atoms): 135 to 163 s each on 8 vCPUs (AMD EPYC).", "a crystal's HSE06 single point in VASP, after one in r²SCAN+rVV10, 3 runs (12 atoms): 583 to 1,035 s each on 32 vCPUs (AMD EPYC).", "a crystal's r²SCAN+rVV10 relaxation in VASP, with steps from PET-MAD, 3 runs (12 to 24 atoms): 415 to 482 s each on 16 vCPUs (AMD EPYC).", "a crystal's single points in VASP, in r²SCAN+rVV10, r²SCAN, PBEsol and the LDA, with Bader's charges by critic2 (12 atoms): 176 s on 16 vCPUs (AMD EPYC)."]}